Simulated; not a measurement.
{"formula": "Hf5Al3N", "space_group": "P6_3/mcm", "property": "phonon spectrum", "method": {"name": "harmonic phonons by finite displacements in r²SCAN", "program": "Our DFT code for the forces and phonopy 4.13 for the interpolation, with our own scripts for the force constants and sums", "known_error": "In our tests of r²SCAN, 11 of 136 crystals with a measured structure had an imaginary mode, and in 7 crystals whose lowest mode was at 20i to 73i cm⁻¹, VASP's lay within 9 cm⁻¹ of it."}, "notes": ["The force constants are from frozen waves at 4 distinct wavevectors, on a superlattice that is at least 11 Å across. The softest waves were calculated again with more k-points.", "The electrons are smeared by 0.15 eV, which weakens any anomaly that comes from the Fermi surface.", "The zone's boundary is listed only where a wave doubles the cell.", "In a metal an imaginary mode can depend on the functional: in our test on a compound without moments, one of about 70i cm⁻¹ in r²SCAN was a real 75 in PBEsol.", "The k-points can move a metal's low modes far: in our tests a denser mesh raised one by half in one metal, and made a large imaginary one real in another.", "The dispersion's lines are in the reciprocal axes of the conventional cell, and run from Γ up to the wave that doubles the primitive cell. A point with * is interpolated, which is least sure for the lowest branches, and can make a real mode imaginary.", "A negative frequency is an imaginary one.", "The values leave out spin–orbit coupling."], "caution": "Some of these results are doubtful; see the notes after them.", "structure": {"cell": {"a": 8.053, "c": 5.651}, "sites": [["Hf", "4d", "1/3", "2/3", 0], ["Hf", "6g", 0.225, 0, 0.25], ["Al", "6g", 0.5962, 0, 0.25], ["N", "2b", 0, 0, 0]], "relaxed_in": "r²SCAN", "starting_structure": "a calculated one from the Materials Project"}, "values": {"has_imaginary_modes": true, "most_imaginary_frequency_cm-1": -26, "most_imaginary_at": "Γ", "highest_frequency_cm-1": 579, "optical_frequencies_at_gamma_cm-1": [-26, -26, 88, 88, 88, 94, 94, 97, 97, 108, 108, 108, 108, 117, 119, 123, 123, 134, 134, 137, 143, 143, 143, 146, 176, 182, 186, 228, 235, 235, 246, 246, 251, 298, 298, 304, 312, 315, 315, 340, 340, 341, 343, 343, 347, 357, 416, 416, 453, 453, 579], "frequencies_at_zone_boundary_cm-1": {"M": [14, 61, 61, 63, 66, 69, 73, 85, 86, 92, 95, 98, 103, 104, 104, 111, 115, 118, 119, 120, 127, 134, 135, 137, 143, 144, 154, 176, 179, 181, 228, 232, 233, 243, 248, 250, 300, 304, 305, 310, 314, 314, 338, 343, 344, 344, 347, 348, 349, 419, 419, 454, 457, 576], "A": [47, 47, 47, 47, 80, 80, 80, 80, 100, 100, 100, 100, 109, 109, 113, 113, 113, 113, 125, 125, 134, 134, 142, 142, 144, 144, 144, 144, 171, 171, 235, 235, 247, 247, 247, 247, 305, 305, 305, 305, 309, 309, 344, 344, 344, 344, 351, 351, 439, 439, 439, 439, 504, 504], "L": [53, 53, 68, 68, 69, 69, 93, 93, 98, 98, 102, 102, 103, 103, 107, 107, 109, 109, 127, 127, 132, 132, 134, 134, 146, 146, 146, 146, 171, 171, 240, 240, 242, 242, 248, 248, 307, 307, 307, 307, 308, 308, 344, 344, 347, 347, 350, 350, 438, 438, 440, 440, 504, 504]}, "dispersion_cm-1": {"(ζ, 0, 0)": {"ζ = 0": [-26, -26, 0, 0, 0, 88, 88, 88, 94, 94, 97, 97, 108, 108, 108, 108, 117, 119, 123, 123, 134, 134, 137, 143, 143, 143, 146, 176, 182, 186, 229, 235, 235, 246, 246, 251, 298, 298, 304, 312, 315, 315, 340, 340, 341, 343, 343, 347, 357, 416, 416, 453, 453, 579], "ζ = 1/4*": [-17, 35, 36, 37, 55, 80, 84, 86, 87, 92, 95, 100, 106, 107, 107, 110, 116, 119, 120, 122, 128, 131, 139, 141, 143, 143, 150, 177, 179, 184, 227, 235, 235, 244, 244, 252, 299, 301, 303, 312, 314, 314, 339, 341, 342, 344, 345, 347, 355, 418, 418, 454, 455, 578], "ζ = 1/2": [14, 61, 61, 63, 66, 69, 73, 85, 86, 92, 95, 98, 103, 104, 104, 111, 115, 118, 119, 120, 127, 134, 135, 137, 143, 144, 154, 176, 179, 181, 228, 232, 233, 243, 248, 250, 300, 304, 305, 310, 314, 314, 338, 343, 344, 344, 347, 348, 349, 419, 419, 454, 457, 576]}, "(ζ, ζ, 0)": {"ζ = 0": [-26, -26, 0, 0, 0, 88, 88, 88, 94, 94, 97, 97, 108, 108, 108, 108, 117, 119, 123, 123, 134, 134, 137, 143, 143, 143, 146, 176, 182, 186, 229, 235, 235, 246, 246, 251, 298, 298, 304, 312, 315, 315, 340, 340, 341, 343, 343, 347, 357, 416, 416, 453, 453, 579], "ζ = 1/3*": [21, 52, 65, 71, 71, 76, 76, 83, 83, 90, 90, 100, 102, 102, 109, 109, 113, 118, 119, 119, 130, 130, 137, 140, 140, 143, 155, 174, 180, 180, 228, 232, 232, 247, 247, 247, 302, 302, 306, 311, 311, 314, 340, 342, 342, 344, 347, 349, 349, 419, 419, 456, 456, 576], "ζ = 1/2": [14, 61, 61, 63, 66, 69, 73, 85, 86, 92, 95, 98, 103, 104, 104, 111, 115, 118, 119, 120, 127, 134, 135, 137, 143, 144, 154, 176, 179, 181, 228, 232, 233, 243, 248, 250, 300, 304, 305, 310, 314, 314, 338, 343, 344, 344, 347, 348, 349, 419, 419, 454, 457, 576]}, "(0, 0, ζ)": {"ζ = 0": [-26, -26, 0, 0, 0, 88, 88, 88, 94, 94, 97, 97, 108, 108, 108, 108, 117, 119, 123, 123, 134, 134, 137, 143, 143, 143, 146, 176, 182, 186, 229, 235, 235, 246, 246, 251, 298, 298, 304, 312, 315, 315, 340, 340, 341, 343, 343, 347, 357, 416, 416, 453, 453, 579], "ζ = 1/4*": [-13, -13, 45, 45, 70, 81, 81, 91, 91, 100, 100, 101, 101, 102, 107, 107, 117, 120, 121, 121, 131, 134, 138, 138, 144, 144, 155, 162, 177, 179, 229, 240, 240, 246, 247, 247, 300, 300, 305, 312, 312, 312, 342, 342, 344, 344, 348, 355, 403, 424, 424, 450, 450, 563], "ζ = 1/2": [47, 47, 47, 47, 80, 80, 80, 80, 100, 100, 100, 100, 109, 109, 113, 113, 113, 113, 125, 125, 134, 134, 142, 142, 144, 144, 144, 144, 171, 171, 235, 235, 247, 247, 247, 247, 305, 305, 305, 305, 309, 309, 344, 344, 344, 344, 351, 351, 439, 439, 439, 439, 504, 504]}}, "density_of_states": {"bin_width_cm-1": 40, "percent_of_modes": [2, 9, 23, 17, 5, 4, 7, 11, 12, 0, 4, 4, 0, 1, 1], "percent_imaginary": 0.3}, "mean_frequency_cm-1": null, "zero_point_energy_meV_per_atom": null, "vibrational_entropy_J_per_K_mol_atoms": null, "isochoric_heat_capacity_J_per_K_mol_atoms": null}, "ground_state": {"method": "r²SCAN", "program": "our DFT code", "energy_above_hull_meV_per_atom": 50, "magnetic_order": "none"}, "notes_on_the_results": {"notes": ["There are imaginary modes at 1 of the 4 wavevectors that were calculated. The lowest calculated mode is 26i cm⁻¹ at Γ. It has 85% of its kinetic energy on Hf and 15% on Al, and moves the atoms mostly perpendicular to c. So the crystal, as calculated, would distort at 0 K, unless zero-point motion prevents it. Heat can make such a structure stable, which harmonic phonons can't show.", "The sums over the modes don't count as values, since they need every mode to be real. With every imaginary mode, which is 0.3% of all, taken as a real one of the same size, the sums over the zone give a mean frequency of 210 cm⁻¹, a zero-point energy of 39.1 meV per atom, and at 298 K an entropy of 31.2 and a heat capacity of 22.4 J/(K·mol of atoms). The lowest gap in the spectrum runs from 186 to 227 cm⁻¹."]}, "run_times": {"this_property": ["Our DFT code, r²SCAN single point (18 atoms, 360 k-points): 73 s on 4 vCPUs (AMD EPYC).", "Our DFT code, r²SCAN single point, 48 runs: from 24 s (18 atoms, 768 k-points) to 11 min (36 atoms, 180 k-points) on 16 vCPUs, summing to 4.5 h.", "phonopy, phonon spectrum and thermal properties from given force constants (18 atoms): 2 s on 4 vCPUs (Intel Xeon).", "phonopy, phonon density of states from given force constants (18 atoms): 1 s on 4 vCPUs (Intel Xeon).", "phonopy, phonon dispersion from given force constants (18 atoms): 1 s on 4 vCPUs (Intel Xeon).", "Together these used 73 vCPU-hours."]}}